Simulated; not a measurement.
{"formula": "Fe3CoAl4", "space_group": "P4/mmm", "property": "orbital make-up of the electronic states", "method": {"name": "r²SCAN, with Löwdin's projections of the states", "program": "our DFT code", "known_error": "In our tests on 61 crystals, our DFT code and VASP agreed within 0.05 eV on a centre and 1 point on a share nine times in ten, but another choice of orbitals often changes a share by 10 to 60% of itself, and typically moves a centre by 0.1 eV, or by 0.3 for an early metal's d and 0.7 for a metal's p."}, "notes": ["Our DFT code projects the states on free atoms' orbitals, made orthogonal by Löwdin's method, and our own script averages over energy, so counts and shares are approximate.", "A shell's centre is the mean energy of the middle 80% of its filled states, over all its element's atoms, and its marks are the means around their 10% and 90% points. Its count includes its share of the bonds, so a formally empty shell has one too.", "Energies are from the Fermi level, and states are counted down to −12 eV, or −17 for Al 3p. A shell may have gaps between its marks, so its centre is a mean and needn't be a level. Weight in a distant band can pull a mark far out, and the centre too.", "Densities of states are of both spins, and are converged to about 5%, except beside narrow peaks and in dips. Those at the Fermi level are averaged over about 0.1 eV, so beside a steep edge they take in its tail.", "The rest of the states lies in shells that aren't named, such as most elements' outer s, or in no orbital, as between the atoms. Most metals' empty p shells aren't projected on, so their neighbours' counts and shares take in part of that weight.", "The remaining notes are on the crystal's structure and ground state.", "r²SCAN puts the magnetic metals Cr, Fe and Co too low in energy beside many of their compounds, so one that has been made can seem unstable, most of all where that element is among its competing phases.", "r²SCAN can give a metal moments that are too large, or that the real one lacks, and can choose the wrong order."], "caution": "The crystal's structure or ground state is in some doubt; see the notes after the results.", "values": {"filled_shells": {"Fe 3d": {"electrons_per_atom": 6.9, "centre_eV": -2.27, "lower_mark_eV": -4.2, "upper_mark_eV": -0.6}, "Co 3d": {"electrons_per_atom": 8.1, "centre_eV": -2.06, "lower_mark_eV": -4.1, "upper_mark_eV": -1.0}, "Al 3p": {"electrons_per_atom": 2.4, "centre_eV": -4.16, "lower_mark_eV": -8.0, "upper_mark_eV": -1.3}}, "states_at_the_fermi_level_per_eV_per_atom": 0.23, "mean_states_per_eV_per_atom_in_ranges_from_the_fermi_level": {"−1.5 to 0 eV": 0.96, "−0.3 to 0 eV": 0.34, "0 to 0.3 eV": 0.21, "0 to 1.5 eV": 0.54}, "shares_at_the_fermi_level_percent": {"Fe 3d": 65, "Al 3p": 16, "Co 3d": 10, "the rest": 9}, "states_at_the_fermi_level_per_eV_per_atom_of_its_element": {"Fe 3d": 0.4, "Co 3d": 0.17, "Al 3p": 0.073}}, "structure": {"cell": {"a": 2.761, "c": 12.864}, "sites": [["Fe", "1a", 0, 0, 0], ["Fe", "2g", 0, 0, 0.2579], ["Co", "1b", 0, 0, 0.5], ["Al", "2h", 0.5, 0.5, 0.1291], ["Al", "2h", 0.5, 0.5, 0.3861]], "relaxed_in": "r²SCAN", "starting_structure": "a calculated one from the Alexandria database"}, "ground_state": {"method": "r²SCAN", "program": "our DFT code", "energy_above_hull_meV_per_atom": 15, "magnetic_order": "antiferromagnetic"}, "notes_on_the_results": {"notes": ["Within 1.5 eV of the Fermi level the density of states, per eV and atom and averaged over about 0.1 eV, is highest (1.61) at −1.25 eV. Within 1.5 eV of the Fermi level it is lowest (0.20) at +0.25 eV.", "The remaining notes are on the crystal's structure and ground state.", "Against the structure on which the magnetic orders were first compared, the lowest one's relaxation strains the crystal by up to 6.5% and shifts atoms by up to 0.07 Å."]}, "run_times": {"this_property": ["Our DFT code, r²SCAN single point with density of states (16 atoms, 243 k-points, 1,445-point k-mesh for the density of states, spin-polarised): 20 s on 16 vCPUs (AMD EPYC)."]}}